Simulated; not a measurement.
{"formula": "Ag7Se3F", "space_group": "Cm", "property": "electric field gradients and quadrupole couplings", "method": {"name": "r²SCAN", "program": "dft", "known_error": "In our tests on 74 crystals, 83 quadrupole couplings of various elements lay typically 10% from the measured ones, and within 25% four times in five, though small ones can be far off."}, "notes": ["The gradients are for atoms at rest. Vzz is the tensor's principal value of largest size. A site's number counts its element's sites in the structure's order."], "caution": "Some of these results are doubtful; see the notes after them.", "values": {"sites": {"Ag1": {"Vzz_1e21_V_per_m2": 5.27, "asymmetry": 0.4, "Vzz_axis": "at 59° to its shortest bond (to Se)"}, "Ag2": {"Vzz_1e21_V_per_m2": -5.72, "asymmetry": 0.49, "Vzz_axis": "towards a neighbouring Se"}, "Ag3": {"Vzz_1e21_V_per_m2": 7.24, "asymmetry": 0.37, "Vzz_axis": "towards a neighbouring F"}, "Ag4": {"Vzz_1e21_V_per_m2": -10.1, "asymmetry": 0.32, "Vzz_axis": "at 26° to its shortest bond (to Se)"}, "Ag5": {"Vzz_1e21_V_per_m2": -7.56, "asymmetry": 0.87, "Vzz_axis": "towards a neighbouring F"}, "Se1": {"Vzz_1e21_V_per_m2": 6.64, "asymmetry": 0.39}, "Se2": {"Vzz_1e21_V_per_m2": -10.4, "asymmetry": 0.57}, "F": {"Vzz_1e21_V_per_m2": 4.19, "asymmetry": 0.56}}}, "structure": {"cell": {"a": 9.15, "b": 9.81, "c": 5.438, "beta": 118.72}, "sites": [["Ag", "2a", 0, 0, 0], ["Ag", "2a", 0.3341, 0, 0.5998], ["Ag", "2a", 0.6303, 0, 0.3802], ["Ag", "4b", -0.0933, 0.2071, 0.5955], ["Ag", "4b", 0.2598, 0.234, -0.0317], ["Se", "2a", 0.659, 0, 0.904], ["Se", "4b", 0.0989, 0.2085, 0.3644], ["F", "2a", 0.3144, 0, 1.0744]], "relaxed_in": "r²SCAN", "starting_structure": "a calculated one from the Alexandria database"}, "ground_state": {"method": "r²SCAN", "program": "dft", "energy_above_hull_meV_per_atom": 66, "magnetic_order": "none"}, "notes_on_the_results": {"notes": ["By Löwdin's projections, Ag3's d orbitals hold 9.87 electrons, and dxy + dx²−y² − (dxz + dyz)/2 − dz² is −0.01, with z along the axis of Vzz; Ag4's d orbitals hold 9.88 electrons, and dxy + dx²−y² − (dxz + dyz)/2 − dz² is +0.04, with z along the axis of Vzz; Ag5's d orbitals hold 9.89 electrons, and dxy + dx²−y² − (dxz + dyz)/2 − dz² is −0.01, with z along the axis of Vzz. These counts move charge from anions to cations, so they compare only between sites with like neighbours, and to about 0.03 electron. A positive imbalance makes Vzz more positive, but uneven p orbitals, which aren't counted, often outweigh it.", "At Se1, Se2 and F, a coarser mesh of k-points may change the gradient by up to a quarter, or by 0.04 × 10²¹ V/m² where it is small.", "Where the asymmetry is near 1, Vzz's sign and axis say little.", "The remaining notes are on the crystal's structure and ground state.", "The crystal's relaxation moved far from the starting structure.", "Started from a learned potential's guess instead, DFT relaxes the crystal into another form, with space group Cm and 20.46 Å³ per atom, which is 23 meV per atom lower, and which the energy above the hull doesn't count."]}, "run_times": {"this_property": ["r²SCAN single point with electric field gradients, 2 runs (11 atoms): 22 s (441 k-points) and 43 s (864 k-points) on 16 vCPUs (AMD EPYC).", "r²SCAN single point (11 atoms, 441 k-points): 37 s on 16 vCPUs (AMD EPYC).", "Together these used 27 vCPU-minutes."]}}